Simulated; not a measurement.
{"formula": "KCaSnCl5", "space_group": "C2/c", "property": "orbital make-up of the electronic states", "method": {"name": "r²SCAN+rVV10, with Löwdin's projections of the states", "program": "our DFT code", "known_error": "In our tests on 61 crystals, our DFT code and VASP agreed within 0.05 eV on a centre and 1 point on a share nine times in ten, but another choice of orbitals often changes a share by 10 to 60% of itself, and typically moves a centre by 0.1 eV, or by 0.3 for an early metal's d and 0.7 for a metal's p."}, "notes": ["Our DFT code projects the states on free atoms' orbitals, made orthogonal by Löwdin's method, and our own script averages over energy, so counts and shares are approximate.", "A shell's centre is the mean energy of the middle 80% of its filled states, over all its element's atoms, and its marks are the means around their 10% and 90% points. Its count includes its share of the bonds, so a formally empty shell has one too.", "Energies are from the valence-band top, and states are counted down to −17 eV. A shell may have gaps between its marks, so its centre is a mean and needn't be a level. Weight in a distant band can pull a mark far out, and the centre too.", "The shares of the highest filled and the lowest empty state are means over any states that are degenerate with them. Those within 0.3 eV can differ, since a flatter band nearby can outweigh that state.", "The rest of the states lies in shells that aren't named, such as most elements' outer s, or in no orbital, as between the atoms. Most metals' empty p shells aren't projected on, so their neighbours' counts and shares take in part of that weight.", "The empty d shell of Ca is projected on for the shares, and not for the counts.", "The d shell of Ca is wide enough to take in part of the neighbours' states, so its weight in the filled states can be too high.", "These states are calculated without spin–orbit coupling, which would split Sn 5p.", "The remaining notes are on the crystal's structure and ground state.", "The gap of a halide in r²SCAN+rVV10 is typically 25 to 35% too narrow, by our tests."], "structure": {"cell": {"a": 9.887, "b": 11.108, "c": 9.895, "beta": 113.61}, "sites": [["K", "4e", 0, 0.0792, 0.25], ["Ca", "4c", 0.25, 0.25, 0], ["Sn", "4e", 0, 0.4989, 0.25], ["Cl", "4e", 0, 0.7957, 0.25], ["Cl", "8f", 0.0321, 0.3291, 0.0855], ["Cl", "8f", 0.2007, 0.0217, 0.0735]], "relaxed_in": "r²SCAN+rVV10", "starting_structure": "a calculated one from the Alexandria database"}, "values": {"filled_shells": {"K 3p": {"electrons_per_atom": 6.0, "centre_eV": -12.44, "lower_mark_eV": -12.5, "upper_mark_eV": -12.4}, "Sn 5s": {"electrons_per_atom": 1.9, "centre_eV": -4.44, "lower_mark_eV": -7.8, "upper_mark_eV": -0.1}, "Sn 5p": {"electrons_per_atom": 1.4, "centre_eV": null, "lower_mark_eV": null, "upper_mark_eV": -1.9}, "Cl 3p": {"electrons_per_atom": 5.6, "centre_eV": -2.44, "lower_mark_eV": -3.7, "upper_mark_eV": -1.4}}, "shares_within_0.3_eV_of_the_valence_band_top_percent": {"Cl 3p": 63, "Sn 5s": 31, "Sn 5p": 4, "Ca 3d": 1, "the rest": 2}, "shares_within_0.3_eV_of_the_conduction_band_bottom_percent": {"Sn 5p": 70, "Cl 3p": 14, "Ca 3d": 6, "the rest": 10}, "shares_of_the_highest_filled_state_percent": {"Cl 3p": 65, "Sn 5s": 29, "Sn 5p": 3, "Ca 3d": 1, "the rest": 1}, "shares_of_the_lowest_empty_state_percent": {"Sn 5p": 66, "Ca 3d": 13, "Cl 3p": 11, "the rest": 10}}, "ground_state": {"method": "r²SCAN+rVV10", "program": "our DFT code", "energy_above_hull_meV_per_atom": 79, "magnetic_order": "none"}, "notes_on_the_results": {"notes": ["Part of Sn 5p lies far down, among the s bands, which pull its lower mark down to −14.8 eV, and can pull its centre too, which comes out at −4.85 eV, so neither is given as a value.", "The highest energy at which K 3p holds most of the states is −12.37 eV, and the next band begins 5.85 eV above that."]}, "run_times": {"this_property": ["Our DFT code, r²SCAN+rVV10 single point with density of states, 2 runs (16 atoms, 48 k-points, 384-point k-mesh for the density of states): 49 to 53 s each on 16 vCPUs (Intel Xeon).", "Of these, the runs added for the analysis of the shells (methods run: r²SCAN+rVV10) used 14 vCPU-minutes.", "Of these, the runs added for the analysis of the band edges (methods run: r²SCAN+rVV10) used 13 vCPU-minutes.", "A calculation may also rest on runs that weren't added for it."]}}